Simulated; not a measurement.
{"formula": "K2CeSbSe4", "space_group": "P2/m", "property": "band gap", "method": {"name": "HSE06, without phonons or spin–orbit coupling", "program": "dft", "known_error": "We have no test on such magnets, and in our tests on 44 magnetic insulators of 3d metals HSE06 missed the measured gap by 0.7 eV on average."}, "notes": ["Whether the gap is direct is judged in the zone of the magnetic cell, which is twice as large as the crystal's primitive cell and folds its bands.", "Spin–orbit coupling, which is left out, splits a partly filled f shell, and may change this gap markedly.", "The remaining notes are on the crystal's structure and ground state.", "r²SCAN leaves the 4f electron of trivalent Ce at the Fermi level, which can make an insulator a metal. A partly filled 4f shell has several states in r²SCAN, and a calculation can end in one that is up to 0.1 eV per atom above the lowest.", "r²SCAN+rVV10 can choose the wrong magnetic order, or give one to a crystal that really has none."], "caution": "The crystal's structure or ground state is in some doubt; see the notes after the results.", "structure": {"cell": {"a": 7.435, "b": 4.278, "c": 7.938, "beta": 108.02}, "sites": [["K", "1a", 0, 0, 0], ["K", "1e", 0.5, 0.5, 0], ["Ce", "1f", 0, 0.5, 0.5], ["Sb", "1g", 0.5, 0, 0.5], ["Se", "2m", 0.2448, 0, 0.7129], ["Se", "2n", 0.2694, 0.5, 0.2895]], "relaxed_in": "r²SCAN+rVV10", "starting_structure": "a calculated one from the Alexandria database"}, "values": {"band_gap_eV": 1.92, "gap_type": "direct", "least_direct_gap_eV": 1.92, "band_gap_with_spin_orbit_eV": null}, "ground_state": {"method": "r²SCAN+rVV10", "program": "dft", "energy_above_hull_meV_per_atom": 17, "band_gap_eV": 0.5, "band_gap_with_spin_orbit_eV": 0.42, "magnetic_order": "antiferromagnetic", "kind_of_order_is_decided_in_this_method": false}, "notes_on_the_results": {"notes": ["HSE06 with spin–orbit coupling isn't set up here for magnets. The change that the coupling makes in r²SCAN+rVV10 would leave a gap of 1.84 eV, but what it does to this partly filled shell there needn't hold in HSE06.", "The remaining notes are on the crystal's structure and ground state.", "The magnetic order is undecided, since the lowest states are too close to rank with confidence.", "A run with spin–orbit coupling can settle in several states, so it was started both afresh and from the saved density of a run without the coupling. The start from the density gives the values with the coupling, since it ended 58 meV per Ce atom below the fresh start, which had a gap of 0.39 eV. These starts can't rule out a still lower state. Each run that read the density was on the DFT code, and its time includes a repeat of the run that saved it."]}, "run_times": {"this_property": ["HSE06 single point with band energies (16 atoms, 24 k-points, bands at 6 k-points, spin-polarised): 18 min on 16 vCPUs (AMD EPYC)."]}}